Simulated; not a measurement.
{"subject": "Diffusion of one Co adatom on Mo(110) with Au in a quarter of its top layer", "series": ["Adatoms on Mo(110) with Au in a quarter of its top layer, in which the adatom changes", "Co adatoms on Mo(110), with a solute in a quarter of its top layer, in which the solute changes"], "substrate": "The cell has Au₄Mo₆₀ and one adatom, in 10.89 × 10.89 Å at 109°, and is 22.2 Å high. It was cut from the bcc crystal (a = 3.143 Å in r²SCAN+rVV10), with close-packed rows along x, and its lowest 32 atoms are held. The added element's arrangement is a chosen model, p(2×2), and wasn't compared with others, such as mixed, clustered or misfitted ones. The clean slab was relaxed in each semilocal method, also from one random shake, which found nothing lower by over 0.02 eV. No other reconstruction was tried, whatever the real face does.", "method": {"r²SCAN+rVV10": "Plane-wave PAW in the DFT code, with a cutoff of 510 eV (the middle of a smooth one), 3 × 3 k-points centred on Γ, Gaussian smearing of 0.15 eV extrapolated to zero, and a dipole correction. Spin is collinear, with a free moment. Each site and saddle is converged to 0.03 eV/Å on DFT's own forces, and each saddle's DFT curvature along its path is negative or nearly zero, unless a doubt says otherwise. Forces had an SCF tolerance of 1e-6 eV an atom, which is looser than the default. Each energy had the default, and the program's search for lower electronic states.", "PBEsol": "Converged in the same way at its own lattice constant (-0.4%), with a cutoff of 420 eV. Its points began at r²SCAN+rVV10's, and it had no search of its own for other sites or paths.", "RPBE": "Converged in the same way at its own lattice constant (+1.0%), with a cutoff of 420 eV. Its points began at r²SCAN+rVV10's, and it had no search of its own for other sites or paths.", "search": "The learned potential PET-OMat-S v1.0.0, corrected to this case's 29 r²SCAN+rVV10 points, proposed the structures. From 14 unlike places it found 2 sites and traced 4 paths between sites, and 5 exchanges with one surface atom, of which DFT followed the lowest if it came within about 0.6 eV of the hops. Every energy here is DFT's, but which sites a saddle joins, and the stability of each point in other directions, rest on that corrected potential.", "left_out": "The energies have no zero-point or thermal part, and no spin–orbit coupling. The cell is neutral, and the surface has no defects but those named."}, "known_errors": ["No measurement on a strained, capped, alloyed or partly covered metal was compared. Against 87 measured barriers on flat faces, mostly of metals, r²SCAN+rVV10's median error is 26% (0.08 eV), more often too high than too low, which misses our mark of 20%. Between cases that share an adatom or a substrate and differ by over 0.1 eV, it has the right order in 169 of 186 pairs, with a mean error of 47% of the mean difference. The measurements have errors too, and those of different laboratories sometimes differ severalfold. On the 67 that all three have, the median errors are 25% in r²SCAN+rVV10, 26% in PBEsol and 19% in RPBE.", "Against 26 measured adsorption energies of metal atoms, nearly all on metals, r²SCAN+rVV10's median error is 26% (0.53 eV; always guessing the measured median gives 15%), and it binds too strongly in 21. That misses our mark of 10%.", "A harder search from other starts, begun on another potential, was made for 24 random cases of this sort. It changed none of 31 barriers by over 0.03 eV, and 2 more had a value in only one of the searches. Rearranged structures are only met by chance, and it met one over 0.1 eV below the usual search's lowest in 1 of those cases. In one its lowest site was 1.6 eV (20%) higher.", "In 15 random cases on flat metals, two more layers with a finer k-mesh and more vacuum changed barriers by a mean of 0.01 eV (2% of their mean size) and at most 0.03 eV, and adsorption energies by a mean of 0.04 eV (1% or less of their mean size) and at most 0.14 eV. In 1 case the larger cell gave no barrier. In one more the two cells' lowest sites were unlike structures, 2.8 eV apart.", "In 11 random cases on flat metals, a wider cell changed barriers by a mean of 0.01 eV (3% of their mean size) and at most 0.07 eV, and adsorption energies by a mean of 0.04 eV (1% of their mean size) and at most 0.11 eV. In one more the two cells' lowest sites were unlike structures, 1.1 eV apart."], "meanings": "An adsorption energy is from the clean slab and the free atom, and is negative where the atom binds. A barrier for hopping is the highest saddle on the lowest route that was found from the adatom's lowest site to a copy of it, less that site's energy. A structure counts as rearranged, and not as a site, if an atom of the slab has left its place, or if the adatom lies over 2 Å below where it would touch the slab from above (by covalent radii). In an exchange the adatom takes a surface atom's place, and that atom becomes the adatom. Its barrier also counts from the lowest site.", "energies_eV": {"barrier for hopping, in the easiest direction": {"r²SCAN+rVV10": 0.791, "PBEsol": 1.098, "RPBE": 0.947}, "barrier for exchange with a surface atom": {"r²SCAN+rVV10": 0.555, "PBEsol": 0.654, "RPBE": 0.549}, "adsorption energy": {"r²SCAN+rVV10": -4.199, "PBEsol": -5.18, "RPBE": -3.899}}, "agreement_between_methods": ["The barrier for hopping spans 0.307 eV among these 3 methods, or 32% of their mean size.", "The adsorption energy spans 1.281 eV among these 3 methods, or 29% of their mean size.", "Of the easiest hop and exchange, exchange is lower in r²SCAN+rVV10, PBEsol and RPBE.", "They agree on the sign of each energy that more than one of them gives."], "rates_per_second": {"about": "At 25, 100, 250 and 400 °C, for crossing one copy of that saddle from the site that its barrier counts from, by transition-state theory with no tunnelling or recrossing. Every method takes r²SCAN+rVV10's prefactors, which treat the adatom alone, on a held slab, as a quantum harmonic oscillator. The prefactors haven't been checked against measurements, and an error of 0.1 eV in a barrier changes a rate 49-fold at 25 °C and 5.6-fold at 400 °C.", "hopping, in the easiest direction": {"prefactor": "2.9e12, 2.9e12, 2.9e12, 2.9e12 (from vibrations of 3.3, 3.5 and 5.4 THz at the site, and 3.9 and 5.6 THz across the saddle)", "r²SCAN+rVV10": "1.2e-1, 6.0e1, 7.0e4, 3.5e6", "PBEsol": "8.0e-7, 4.3e-3, 7.7e1, 1.7e4", "RPBE": "2.9e-4, 4.7e-1, 2.2e3, 2.4e5", "fastest_over_slowest": "1.5e5, 1.4e4, 9.1e2, 2.0e2"}, "exchange with a surface atom": {"prefactor": "2.9e12, 2.9e12, 2.9e12, 2.9e12 (assumed to be that for hopping in the easiest direction, so these rates may be tenfold off or more)", "r²SCAN+rVV10": "1.2e3, 9.3e4, 1.3e7, 2.0e8", "PBEsol": "2.6e1, 4.3e3, 1.5e6, 3.7e7", "RPBE": "1.5e3, 1.1e5, 1.5e7, 2.2e8", "fastest_over_slowest": "60, 26, 10, 6.1"}}, "routes_in_r²SCAN+rVV10": {"barrier for hopping, in the easiest direction": "Routes of this height span the whole plane. On the corrected potential one of them has 2 moves, of 2.5 and 3.0 Å, and advances by (-1.8, 5.1) Å.", "barrier for exchange with a surface atom": "On the corrected potential the Au atom that is pushed out ends 3.2 Å from where the adatom was."}, "sites_and_saddles_in_r²SCAN+rVV10": {"lowest site": {"place": "0.2 Å from a long bridge (the lattice's own site)", "nearest_neighbours_A": "2 Mo at 2.40, 1 Au at 2.67, 1 Mo at 2.68", "height_over_the_clean_slab's_outermost_atom_A": 1.36, "most_displaced_atom_of_the_slab": "Au, by 0.24 Å", "adatom's_Bader_charge_e": -0.14, "adatom's_Hirshfeld_moment_muB": 1.93, "cell's_moment_muB": 1.43, "change_in_the_work_function_eV": -0.2, "atoms_around_the_adatom_A": "Co 0.00 0.00 0.00; Mo -0.72 -1.45 -1.76; Mo 1.13 1.17 -1.76; Au 1.98 -1.40 -1.12; Mo -1.68 1.19 -1.71; Mo 0.20 -0.14 -3.85; Au -3.48 -1.47 -1.40; Au 0.22 3.77 -1.40"}, "saddle of the hop": {"energy_over_the_lowest_site_eV": 0.791, "place": "0.3 Å from a short bridge", "nearest_neighbours_A": "1 Mo at 2.37, 1 Au at 2.50", "height_over_the_clean_slab's_outermost_atom_A": 1.67, "most_displaced_atom_of_the_slab": "Au, by 0.20 Å", "adatom's_Bader_charge_e": 0.13, "adatom's_Hirshfeld_moment_muB": 2.25, "cell's_moment_muB": 2.42, "change_in_the_work_function_eV": -0.31, "adatom's_rough_share_of_the_motion_along_the_path": 0.94, "atoms_around_the_adatom_A": "Co 0.00 0.00 0.00; Mo -1.03 0.10 -2.13; Au 1.86 0.11 -1.66; Mo -0.14 -2.43 -2.01; Mo 0.75 2.60 -2.07; Mo -1.97 2.67 -2.01; Au -3.70 0.19 -1.56; Mo 2.57 -2.52 -2.08"}, "saddle of the exchange": {"energy_over_the_lowest_site_eV": 0.555, "nearest_neighbours_A": "1 Mo at 2.39, 1 Au at 2.45, 2 Mo at 2.50", "height_over_the_clean_slab's_outermost_atom_A": 1.02, "most_displaced_atom_of_the_slab": "Au, by 1.48 Å, with its neighbours 1 Co at 2.45, 2 Mo at 2.69, 1 Mo at 2.73 Å", "adatom's_Bader_charge_e": -0.16, "adatom's_Hirshfeld_moment_muB": 1.78, "cell's_moment_muB": 1.58, "change_in_the_work_function_eV": 0.02, "adatom's_rough_share_of_the_motion_along_the_path": 0.41, "atoms_around_the_adatom_A": "Co 0.00 0.00 0.00; Mo -1.12 -1.58 -1.41; Au 1.41 2.00 0.08; Mo -1.71 1.18 -1.39; Mo 1.69 -1.21 -1.39; Mo -0.09 -0.12 -3.50; Mo 3.51 1.20 -1.40; Mo -0.04 3.71 -1.40"}, "end of the exchange": {"nearest_neighbours_A": "1 Mo at 2.50, 1 Au at 2.57, 2 Mo at 2.61, 3 Mo at 2.67, 2 Mo at 2.95", "height_over_the_clean_slab's_outermost_atom_A": -0.48, "most_displaced_atom_of_the_slab": "Au, by 2.09 Å, with its neighbours 1 Co at 2.57, 1 Mo at 2.69, 2 Mo at 2.83 Å", "place": "in the place of the atom that it pushed out", "adatom's_Bader_charge_e": -0.23, "adatom's_Hirshfeld_moment_muB": 1.76, "cell's_moment_muB": 2.34, "change_in_the_work_function_eV": -0.14, "atoms_around_the_adatom_A": "Co 0.00 0.00 0.00; Mo -0.84 -1.18 -2.04; Au 0.91 1.29 2.02; Mo 0.96 -2.42 0.09; Mo -2.61 0.10 0.09; Mo 2.66 0.11 0.13; Mo -0.79 2.55 0.13; Mo 1.02 1.44 -2.01; Mo 1.86 -1.12 -1.99; Mo -1.68 1.38 -1.99; Mo -1.74 -2.46 0.09; Mo 2.00 2.83 0.10"}, "other site 1": {"energy_over_the_lowest_site_eV": 0.064, "place": "a long bridge (the lattice's own site)", "nearest_neighbours_A": "1 Mo at 2.38, 1 Au at 2.47, 2 Mo at 2.64", "height_over_the_clean_slab's_outermost_atom_A": 1.34, "most_displaced_atom_of_the_slab": "Au, by 0.55 Å", "adatom's_Bader_charge_e": -0.07, "adatom's_Hirshfeld_moment_muB": 1.95, "cell's_moment_muB": 1.82, "change_in_the_work_function_eV": -0.18, "atoms_around_the_adatom_A": "Co 0.00 0.00 0.00; Mo 0.93 1.32 -1.75; Au -1.29 -1.82 -1.07; Mo 1.46 -1.41 -1.68; Mo -1.82 0.92 -1.69; Mo -0.09 -0.12 -3.85; Mo -0.06 3.76 -1.73; Mo 3.56 1.21 -1.73"}}, "clean_surface": {"work_function_eV": {"r²SCAN+rVV10": 4.82, "PBEsol": 4.83, "RPBE": 4.59}, "top_layer's_d_band_centre_from_the_Fermi_level_eV": {"r²SCAN+rVV10": {"Au": -4.2, "Mo": -0.22}}}, "free_atom": {"moment_muB": {"r²SCAN+rVV10": 3.0, "PBEsol": 3.0, "RPBE": 3.0}}, "notes_on_the_results": {"doubts": ["The methods give the adatom unlike spins at its lowest site, with 1.9 μB in r²SCAN+rVV10, 0.9 μB in PBEsol and 1.3 μB in RPBE."]}, "run_times": ["r²SCAN+rVV10 relaxation of a bulk metal in the DFT code (1 atoms): 9 s on 8 vCPUs (AMD EPYC).", "r²SCAN+rVV10 relaxation of a clean slab (64 atoms): 414 s on 16 vCPUs (AMD EPYC).", "search for sites and paths on the learned potential PET-OMat-S v1.0.0 (65 atoms): 262 s on 8 vCPUs (AMD EPYC).", "r²SCAN+rVV10 single points that steer the search in the DFT code, 6 runs (65 atoms): 20 to 32 s each on one H100.", "search for sites and paths on the learned potential PET-OMat-S v1.0.0, corrected to the DFT points so far, 3 runs (65 atoms): 283 to 376 s each on 8 vCPUs (AMD EPYC, Intel Xeon).", "r²SCAN+rVV10 points that settle a minimum, and its search for lower states, in the DFT code, 3 runs (65 atoms): 43 to 62 s each on one H100.", "r²SCAN+rVV10 points that settle a saddle, and its search for lower states, in the DFT code, 2 runs (65 atoms): 64 to 99 s each on one H100.", "r²SCAN+rVV10 single point of a clean slab, with the search for lower states, in the DFT code (64 atoms): 31 s on one H100.", "r²SCAN+rVV10 states of a free atom in the DFT code (1 atoms): 152 s on 8 vCPUs (AMD EPYC).", "r²SCAN+rVV10 single points for the adatom's vibrations in the DFT code, 2 runs (65 atoms): 58 to 59 s each on one H100.", "PBEsol relaxation of a bulk metal in the DFT code (1 atoms): 7 s on 8 vCPUs (AMD EPYC).", "PBEsol relaxation of a clean slab, 2 runs (64 atoms): 23 to 545 s each on 16 vCPUs (AMD EPYC, Intel Xeon).", "PBEsol single point of a clean slab, with the search for lower states, in the DFT code (64 atoms): 478 s on 16 vCPUs (Intel Xeon).", "PBEsol states of a free atom in the DFT code (1 atoms): 26 s on 8 vCPUs (AMD EPYC).", "PBEsol points that settle a minimum, and its search for lower states, in the DFT code, 2 runs (65 atoms): 31 to 40 s each on one H100.", "PBEsol points that settle a saddle, and its search for lower states, in the DFT code, 2 runs (65 atoms): 52 to 60 s each on one H100.", "RPBE relaxation of a bulk metal in the DFT code (1 atoms): 7 s on 8 vCPUs (AMD EPYC).", "RPBE relaxation of a clean slab, 2 runs (64 atoms): 71 to 388 s each on 16 vCPUs (Intel Xeon).", "RPBE single point of a clean slab, with the search for lower states, in the DFT code (64 atoms): 458 s on 16 vCPUs (Intel Xeon).", "RPBE states of a free atom in the DFT code (1 atoms): 30 s on 8 vCPUs (AMD EPYC).", "RPBE points that settle a minimum, and its search for lower states, in the DFT code, 2 runs (65 atoms): 45 to 57 s each on one H100.", "RPBE points that settle a saddle, and its search for lower states, in the DFT code, 2 runs (65 atoms): 35 to 68 s each on one H100."]}